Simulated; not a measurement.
{"fragment": "AlHCl", "formula": "AlHCl", "face": "NiAl(110)", "about": "Part of a network of reactions for the thermal atomic layer deposition of NiAl on itself. The slab was cut from the crystal at rev-vdW-DF2's lattice (a = 2.881 Å), and is 6.2 Å thick, with its lowest 50% of atoms held and Al and Ni outermost. In rev-vdW-DF2 it had the lowest surface energy of 8 endings of 5 low-index faces that aren't polar, each in its smallest cell, at chemical potentials midway between those of the film's equilibria with its two neighbouring solids. In rev-vdW-DF2's tests of this slab with Cl, CO and an adatom, a finer k-mesh than the energies' moved an energy of adsorption by up to 0.02 eV (1.2%), a wider cell (where the site was the same) by 0.01 eV (1.1%), and more held layers by 0.04 eV (2.9%), where the percentages are of those energies' mean size.", "method": "Plane-wave PAW DFT. rev-vdW-DF2 made the structures and vibrations, from starts that learned potentials proposed, and r²SCAN+rVV10, optB88-vdW and RPBE are single points on those structures. optB88-vdW is close kin to rev-vdW-DF2, so their agreement shows little, and RPBE has no dispersion, so it binds large fragments too weakly. A star marks what is adsorbed. Each fragment is alone in its cell on a clean face, where a film that grows is crowded and rough. Energies are electronic, with no zero-point energy unless they say so. The slab is Al32Ni32, with its lowest 32 atoms held, in a cell of 0.94 nm² by 22.5 Å, with a dipole correction. Its k-mesh is 2×2 shifted for structures and 3×3 for energies, which are extrapolated from a Gaussian smearing of 0.2 eV. Each energy had a search for lower electronic states. rev-vdW-DF2's also tested for a magnet, and the other methods have spin only where it found one. Free molecules and solids were relaxed in rev-vdW-DF2 too, in cells and meshes of their own, and each method has one cutoff for them and the slab. Atoms count as bonded within 1.22 times the sum of their covalent radii plus 0.1 Å, and hollows of different stacking aren't told apart. Wavenumbers are with the slab held still, so by the reduced mass the stretch of a bond to one of its atoms is too low, by up to about half where that atom is much the lighter.", "search": "The learned potential PET-MAD relaxed 40 starts, which were made by docking it at random sites. It then tried 16 changes to the lowest. Another learned potential relaxed 96 more starts. DFT relaxed 2 of the proposed structures.", "known_errors": ["Against 9 binding energies of H, O and small molecules on Ru, Rh and Ir, derived from measurements, the mean absolute error was 0.33 eV (29% of the mean size) in rev-vdW-DF2, 0.49 (43%) in r²SCAN+rVV10, 0.33 (29%) in optB88-vdW and 0.29 (25%) in RPBE. In rev-vdW-DF2, all of them were too strong. RPBE's error is mostly that of NH₃ and two alkanes, which it binds too weakly or not at all. In rev-vdW-DF2, 7 differences between them of over 0.2 eV (0.61 on average) were 25% off, and 100% had the right sign. So rev-vdW-DF2 missed our pass mark (0.2 eV and 25%, with differences under 50% off and 85% right in sign). Trends between faces are barely tested. No measured case had a halogen, a precursor or a large ligand, or was on Mo or a compound.", "In all 26 whole reactions that were checked against tabulated enthalpies (of metal halides, carbonyls and RuO₄), all four methods put the way from the gaseous precursor to the film too far uphill, by a mean 1.6 to 1.9 eV a molecule (47% to 57% of the mean size). Their spread doesn't show this error, and how it's shared among the steps is unknown.", "A random 75 early fragments were searched again, about three times as hard and from another seed. In rev-vdW-DF2 that found a state over 0.1 eV lower (3% of a mean formation energy) in 6 of them, by at most 0.8 eV. The larger ones among them had had about 50 to 65 starts on PET-MAD, where later ones have 112."], "first_starts_that_became_something_else_on_PET-MAD": {"AlCl* + H*": 8}, "formation_energy_eV": {"reaction": "Al(solid) + HCl(g) → AlHCl*", "rev-vdW-DF2": -2.08, "r²SCAN+rVV10": -2.35, "optB88-vdW": -2.17, "RPBE": -1.7, "range": "0.65 eV, 31% of their mean size (0.27 eV without RPBE)", "signs": "agree"}, "in_rev-vdW-DF2": {"bonded": "Al to 2 Al and 2 Ni; H to 1 Ni", "bonds_to_the_slab_Å": {"Al1–Ni(s)": [2.33, 2.37], "Al1–Al(s)": [2.81, 2.81], "H3–Ni(s)": [1.55]}, "own_bonds_Å": {"Al1–Cl2": 2.1, "Al1–H3": 1.88}, "bader_charge_e": 0.46, "bader_charges_e": {"Al1": 1.7, "Cl2": -0.8, "H3": -0.44}, "work_function_eV": {"clean": 4.89, "with_it": 5.21}, "d_band_centre_of_the_bonded_atoms_when_clean_eV": -1.53, "largest_move_of_a_slab_atom_Å": 0.23, "wavenumbers_cm-1": "39 56 145 174 207 270 555 822 1636", "poses_and_their_eV_above_it_on_the_structures_mesh": [["Al to 2 Al and 2 Ni; H to 1 Ni", 0.0], ["Al to 2 Al and 2 Ni; H to 1 Al", 0.14]], "structure_Å": "Al1 0.00 0.00 1.79; Cl2 -0.13 -0.18 3.88; H3 1.08 1.52 1.58; Al(s) -1.67 1.31 -0.05; Al(s) 1.79 -1.14 -0.05; Ni(s) 0.93 1.32 0.04; Ni(s) -0.77 -1.08 -0.12"}, "run_times": ["a search for a fragment's poses with the learned potential PET-MAD (67 atoms): 156 s on 16 vCPUs (AMD EPYC).", "relaxations with a learned potential, and not DFT (67 atoms): 12 s on one shared H100.", "rev-vdW-DF2 relaxation of a slab, 3 runs (64 to 67 atoms): 23 to 66 s each on 16 vCPUs (AMD EPYC).", "rev-vdW-DF2 single point on a slab, with a search for lower electronic states, 3 runs (64 to 67 atoms): 11 to 178 s each on 16 vCPUs (AMD EPYC).", "r²SCAN+rVV10 single point on a slab, with a search for lower electronic states, 2 runs (64 to 67 atoms): 71 to 109 s each on 16 vCPUs (AMD EPYC, Intel Xeon).", "optB88-vdW single point on a slab, with a search for lower electronic states, 2 runs (64 to 67 atoms): 18 to 44 s each on 16 vCPUs (AMD EPYC).", "RPBE single point on a slab, with a search for lower electronic states, 2 runs (64 to 67 atoms): 17 to 24 s each on 16 vCPUs (AMD EPYC).", "rev-vdW-DF2 force constants of an adsorbate by finite differences in the DFT code (67 atoms): 218 s on 16 vCPUs (AMD EPYC)."]}